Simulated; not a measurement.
{"material": "amorphous La₁O₀.₉₁N₀.₃₉ on 4H-SiC", "family": "amorphous insulators on GaN and silicon carbide", "design": {"channel": "4H-SiC", "host": "La", "guest": null, "share": 0.3, "nitrogen": 0.3}, "what": "one cell of amorphous La₁O₀.₉₁N₀.₃₉", "formula": "La40N16O36", "method": "Quenched from the melt with the learned potential PET-MAD, which also gave the vibrations, and relaxed with its cell in r²SCAN (our DFT code). The gap with vibrations is from one snapshot, so its difference from the gap at rest is noisy. A gap is at Γ. It passes over one filled level for every 20 anions, and up to as many empty ones that are spread over fewer than ten atoms. The optical permittivity is from r²SCAN in VASP.", "check_against_measurements": {"summary": "Barriers for holes were compared with 18 photoemission values from three groups, mostly of simple oxides on GaN. A change of insulator within one group's values was 0.63 eV off, against 1.03 eV for predicting no change, but among the metal oxides alone it was hardly better than predicting no change. Barriers for electrons failed the same check (1.6 eV off, no better than no change), and oxynitrides, the interface's own dipole and the other properties are unchecked.", "properties": {"barrier for holes": {"bar": "missed, with an error in a change of 0.63 eV, where 0.5 was allowed and predicting no change gives 1.03", "least_change_taken_as_resolved": "0.65 eV"}}, "failed": {"barrier for electrons": "an error in a change of 1.63 eV, against a bar of 0.50 and 1.60 for predicting no change"}}, "known_limit": "Against 12 measured cases on GaN and SiC, ten of this method's conduction edges were within about 0.8 eV, as often high as low. MgO's was about 3 eV too low, and that of an oxide of Al and Ti 1.5 eV too high. So a change in the barrier for electrons between insulators was no better than predicting none.", "caveats": ["By our own rule, a cell is partly crystallised if its cations' strongest Bragg peak is over half a perfect crystal's. Glassy ones have 0.15 to 0.4 of it, and some lie between.", "The hybrid's gaps of these glasses can miss those of real films by about 2 eV either way. Silica's is 9.9 eV against a measured 8.9 (Afanas'ev and Stesmans, 2000), and MgO's barriers on GaN are 2.3 eV for holes and 0.1 for electrons, against a measured 1.2 and 2.8 (Supardan and colleagues, 2019)."], "quench_ps": 13.8, "partly_crystallised": false, "density_g_cm3": 5.843, "optical_permittivity_zz": 5.153, "gap_ev": {"r2scan": 1.971, "hse06": 2.678, "dielectric_dependent_pbe0": 3.007, "dielectric_dependent_pbe0_with_vibrations": 2.852}, "cations": {"La": {"anions_around": 5.25, "median_bond_angstrom": 2.438}}, "largest_force_left_ev_angstrom": 0.023, "structure_from_learned_potential": {"lattice_angstrom": [[12.118, 0.0, 0.0], [0.0, 12.118, 0.0], [0.0, 0.0, 12.118]], "sites_fractional": [["N", 0.2445, 0.2986, 0.271], ["La", 0.7485, 0.5788, 0.9177], ["O", 0.9547, 0.9581, 0.9856], ["O", 0.8047, 0.2472, 0.6102], ["O", 0.4937, 0.1368, 0.8674], ["O", 0.9632, 0.2144, 0.9654], ["O", 0.6609, 0.0169, 0.1773], ["La", 0.8163, 0.6115, 0.2473], ["La", 0.7419, 0.9258, 0.3463], ["La", 0.1218, 0.9856, 0.09], ["N", 0.0788, 0.8064, 0.1578], ["N", 0.829, 0.422, 0.8258], ["La", 0.5259, 0.6808, 0.8031], ["La", 0.8662, 0.3057, 0.3518], ["La", 0.7429, 0.4457, 0.6422], ["N", 0.3537, 0.9787, 0.7236], ["O", 0.2668, 0.3282, 0.7975], ["La", 0.9715, 0.91, 0.8007], ["O", 0.1023, 0.8464, 0.6765], ["La", 0.4298, 0.4667, 0.6316], ["La", 0.2699, 0.4951, 0.9019], ["O", 0.7748, 0.1145, 0.4044], ["O", 0.2364, 0.8685, 0.9784], ["N", 0.6083, 0.6134, 0.2475], ["O", 0.4339, 0.1504, 0.242], ["La", 0.5931, 0.3034, 0.9021], ["N", 0.5153, 0.3153, 0.0785], ["O", 0.066, 0.9998, 0.4556], ["La", 0.6485, 0.9992, 0.8177], ["O", 0.2577, 0.1056, 0.9985], ["La", 0.3884, 0.6867, 0.3738], ["La", 0.8692, 0.2186, 0.7952], ["La", 0.3347, 0.2455, 0.1068], ["N", 0.7814, 0.7994, 0.1827], ["O", 0.3755, 0.073, 0.4884], ["N", 0.3616, 0.6041, 0.7535], ["La", 0.6167, 0.2066, 0.2081], ["O", 0.9946, 0.104, 0.1971], ["La", 0.1278, 0.3162, 0.6168], ["O", 0.3135, 0.5442, 0.0894], ["O", 0.556, 0.8863, 0.3949], ["La", 0.3955, 0.982, 0.3145], ["O", 0.8025, 0.2721, 0.1632], ["N", 0.4098, 0.4992, 0.4364], ["La", 0.9132, 0.0714, 0.5516], ["O", 0.5746, 0.066, 0.6486], ["La", 0.9749, 0.5727, 0.7888], ["O", 0.1482, 0.3758, 0.0273], ["O", 0.1036, 0.522, 0.631], ["O", 0.4057, 0.8056, 0.2046], ["O", 0.6111, 0.8373, 0.7076], ["La", 0.9439, 0.3864, 0.0717], ["La", 0.2033, 0.9867, 0.5979], ["N", 0.0635, 0.1528, 0.7144], ["O", 0.9464, 0.699, 0.3801], ["O", 0.8295, 0.0214, 0.7379], ["N", 0.7993, 0.4634, 0.4387], ["La", 0.6083, 0.5082, 0.4099], ["La", 0.4062, 0.1717, 0.6985], ["N", 0.5628, 0.5225, 0.9307], ["N", 0.8705, 0.5714, 0.0584], ["La", 0.5051, 0.5098, 0.1124], ["La", 0.6462, 0.1929, 0.5309], ["La", 0.1423, 0.2158, 0.8925], ["N", 0.9859, 0.4382, 0.2624], ["La", 0.3793, 0.9678, 0.9136], ["La", 0.92, 0.7711, 0.051], ["O", 0.1442, 0.6257, 0.8561], ["La", 0.2527, 0.7323, 0.1037], ["N", 0.6047, 0.5867, 0.6316], ["La", 0.3849, 0.2899, 0.3988], ["La", 0.1157, 0.1496, 0.3298], ["La", 0.5954, 0.823, 0.134], ["O", 0.5865, 0.3046, 0.3777], ["La", 0.7699, 0.7539, 0.6344], ["O", 0.3065, 0.2961, 0.5719], ["O", 0.5474, 0.8559, 0.9464], ["O", 0.2111, 0.9863, 0.2669], ["O", 0.0194, 0.2476, 0.4692], ["O", 0.5565, 0.3163, 0.6755], ["La", 0.0919, 0.8183, 0.3451], ["O", 0.2176, 0.6627, 0.3012], ["O", 0.8758, 0.592, 0.6277], ["O", 0.7279, 0.1582, 0.9177], ["La", 0.2127, 0.689, 0.673], ["La", 0.8441, 0.0968, 0.0759], ["La", 0.1747, 0.4707, 0.2276], ["O", 0.8222, 0.8979, 0.5174], ["La", 0.4809, 0.9071, 0.5817], ["O", 0.3052, 0.8101, 0.5097], ["N", 0.8661, 0.7441, 0.8231], ["La", 0.9779, 0.5432, 0.4693]]}, "structure_after_r2scan": {"lattice_angstrom": [[12.609, -0.232, 0.352], [-0.232, 11.557, -0.295], [0.352, -0.295, 12.418]], "sites_fractional": [["N", 0.2469, 0.3184, 0.2714], ["La", 0.7509, 0.5846, 0.9229], ["O", 0.0112, 0.9528, 0.9936], ["O", 0.7815, 0.2081, 0.6195], ["O", 0.4636, 0.1885, 0.8541], ["O", 0.9493, 0.1851, 0.9563], ["O", 0.5987, 0.0027, 0.2145], ["La", 0.8433, 0.6025, 0.2435], ["La", 0.7101, 0.8878, 0.3418], ["La", 0.1583, 0.985, 0.111], ["N", 0.1046, 0.7924, 0.1586], ["N", 0.837, 0.4116, 0.8078], ["La", 0.5117, 0.7144, 0.835], ["La", 0.8719, 0.2849, 0.3416], ["La", 0.7459, 0.4261, 0.6424], ["N", 0.3278, 0.0103, 0.7191], ["O", 0.2403, 0.3228, 0.7756], ["La", 0.9622, 0.917, 0.8139], ["O", 0.0879, 0.84, 0.6952], ["La", 0.4606, 0.4978, 0.6414], ["La", 0.2456, 0.4933, 0.8973], ["O", 0.7723, 0.0804, 0.3968], ["O", 0.2962, 0.8803, 0.0157], ["N", 0.6507, 0.605, 0.2627], ["O", 0.4276, 0.1711, 0.2207], ["La", 0.5895, 0.3223, 0.8927], ["N", 0.532, 0.348, 0.0686], ["O", 0.0551, 0.9951, 0.463], ["La", 0.6418, 0.0188, 0.7929], ["O", 0.2583, 0.1257, 0.9995], ["La", 0.391, 0.6872, 0.3852], ["La", 0.8628, 0.2101, 0.7942], ["La", 0.3445, 0.2801, 0.1009], ["N", 0.8049, 0.8553, 0.1535], ["O", 0.4477, 0.1024, 0.4624], ["N", 0.3572, 0.6114, 0.7715], ["La", 0.6139, 0.2106, 0.1782], ["O", 0.0187, 0.1057, 0.2151], ["La", 0.1177, 0.3117, 0.623], ["O", 0.3145, 0.5131, 0.0795], ["O", 0.5245, 0.8564, 0.4109], ["La", 0.4254, 0.9861, 0.2989], ["O", 0.8047, 0.2385, 0.1651], ["N", 0.4332, 0.5056, 0.4525], ["La", 0.8806, 0.0377, 0.5409], ["O", 0.5573, 0.0755, 0.6482], ["La", 0.9694, 0.575, 0.7821], ["O", 0.1225, 0.3698, 0.0108], ["O", 0.0979, 0.5269, 0.6284], ["O", 0.4395, 0.768, 0.2002], ["O", 0.5838, 0.8406, 0.7024], ["La", 0.9309, 0.3715, 0.0602], ["La", 0.1697, 0.9974, 0.6112], ["N", 0.0502, 0.1343, 0.7152], ["O", 0.9652, 0.6826, 0.3723], ["O", 0.8169, 0.9776, 0.7248], ["N", 0.8012, 0.4416, 0.4457], ["La", 0.6258, 0.4947, 0.4059], ["La", 0.3919, 0.1934, 0.6801], ["N", 0.5828, 0.6474, 0.9932], ["N", 0.8742, 0.5665, 0.0507], ["La", 0.5166, 0.5482, 0.1366], ["La", 0.6283, 0.178, 0.5029], ["La", 0.1281, 0.1957, 0.8934], ["N", 0.9677, 0.4328, 0.2424], ["La", 0.3808, 0.0038, 0.9028], ["La", 0.9554, 0.7601, 0.0514], ["O", 0.1285, 0.6258, 0.8622], ["La", 0.2822, 0.7219, 0.1148], ["N", 0.6231, 0.5817, 0.7117], ["La", 0.3856, 0.2958, 0.3911], ["La", 0.1317, 0.1574, 0.3557], ["La", 0.616, 0.8355, 0.092], ["O", 0.5889, 0.2998, 0.3498], ["La", 0.7581, 0.7528, 0.6599], ["O", 0.246, 0.2136, 0.5281], ["O", 0.552, 0.9138, 0.935], ["O", 0.233, 0.9818, 0.2865], ["O", 0.0186, 0.2853, 0.4634], ["O", 0.5516, 0.3261, 0.6248], ["La", 0.106, 0.8119, 0.3453], ["O", 0.2314, 0.656, 0.3004], ["O", 0.8707, 0.5932, 0.6278], ["O", 0.7014, 0.1787, 0.9044], ["La", 0.2133, 0.6912, 0.6842], ["La", 0.8805, 0.0584, 0.1105], ["La", 0.1544, 0.4712, 0.2158], ["O", 0.7869, 0.8625, 0.5037], ["La", 0.4611, 0.9119, 0.5852], ["O", 0.3005, 0.7927, 0.5311], ["N", 0.8592, 0.7404, 0.8403], ["La", 0.973, 0.5298, 0.4771]]}, "run_times": ["r²SCAN and HSE06 on the channel's crystal in our DFT code (8 atoms): 8 s on 16 vCPUs (Intel Xeon).", "melt, quench and vibrations of the glass with PET-MAD, 6 runs (92 atoms): 809 to 1,671 s each on 4 vCPUs (AMD EPYC, Intel Xeon).", "r²SCAN relaxation of the glass in our DFT code, 6 runs (92 atoms): 412 to 1,314 s each on 16 vCPUs (AMD EPYC).", "levels of the glass in our DFT code, once with HSE06 and twice with dielectric-dependent PBE0, 6 runs (92 atoms): 327 to 481 s each on 16 vCPUs (AMD EPYC).", "melt and quench of the insulator on the channel with PET-MAD, 10 runs (266 atoms): 632 to 1,019 s each on 16 vCPUs (AMD EPYC, Intel Xeon).", "r²SCAN relaxation of the stack in our DFT code, 10 runs (362 atoms): 294 to 663 s each on 16 vCPUs (AMD EPYC, Intel Xeon)."]}